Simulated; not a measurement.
{"formula": "YTi4Rh5", "space_group": "P4/mmm", "property": "Bader charges", "method": {"name": "r²SCAN, with Bader's analysis of the density", "program": "our DFT code", "known_error": "In our tests on over 100 crystals, our DFT code's and VASP's mean charges of an element differed by 0.01 e in the median, and by about 0.3 e at most, in perchlorates, where our DFT code's match a calculation with all the electrons."}, "notes": ["Sites are numbered by element in the order of the structure's list, and are given only where an element's atoms differ by 0.05 e or more.", "A Bader charge is not an oxidation state: in a salt it's usually smaller, and in an alloy it also counts how the atoms share the space.", "Our own script averages the atoms' charges, and gives any maximum of the density on a bond between two like atoms of a non-metal or metalloid to those atoms.", "Electrons between the atoms, as in an electride, count as an atom's unless the density has a maximum there."], "values": {"mean_charges_e": {"Y": 1.51, "Ti": 1.48, "Rh": -1.49}, "charges_of_unlike_sites_e": {"Rh1": -1.45, "Rh2": -1.57, "Rh3": -1.42}, "mean_basin_volumes_Å3": {"Y": 15.2, "Ti": 9.4, "Rh": 21.0}}, "structure": {"cell": {"a": 3.104, "c": 16.405}, "sites": [["Y", "1a", 0, 0, 0], ["Ti", "2g", 0, 0, 0.2155], ["Ti", "2g", 0, 0, 0.4064], ["Rh", "1d", 0.5, 0.5, 0.5], ["Rh", "2h", 0.5, 0.5, 0.1332], ["Rh", "2h", 0.5, 0.5, 0.3157]], "relaxed_in": "r²SCAN", "starting_structure": "a calculated one from the Alexandria database"}, "ground_state": {"method": "r²SCAN", "program": "our DFT code", "energy_above_hull_meV_per_atom": 16, "magnetic_order": "none"}, "run_times": {"this_property": ["Our DFT code, r²SCAN single point with Bader charges (10 atoms, 512 k-points): 31 s on 4 vCPUs (AMD EPYC)."]}}